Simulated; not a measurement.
{"material": "amorphous Ti₀.₇Ga₀.₃O₁.₃₅N₀.₃₄ on 4H-SiC", "family": "amorphous insulators on GaN and silicon carbide", "design": {"channel": "4H-SiC", "host": "Ti", "guest": "Ga", "share": 0.3, "nitrogen": 0.2}, "what": "one cell of amorphous Ti₀.₇Ga₀.₃O₁.₃₅N₀.₃₄", "formula": "Ga12Ti29N14O55", "method": "Quenched from the melt with the learned potential PET-MAD, which also gave the vibrations, and relaxed with its cell in r²SCAN (our DFT code). The gap with vibrations is from one snapshot, so its difference from the gap at rest is noisy. A gap is at Γ. It passes over one filled level for every 20 anions, and up to as many empty ones that are spread over fewer than ten atoms. The optical permittivity is from r²SCAN in VASP.", "check_against_measurements": {"summary": "Barriers for holes were compared with 18 photoemission values from three groups, mostly of simple oxides on GaN. A change of insulator within one group's values was 0.63 eV off, against 1.03 eV for predicting no change, but among the metal oxides alone it was hardly better than predicting no change. Barriers for electrons failed the same check (1.6 eV off, no better than no change), and oxynitrides, the interface's own dipole and the other properties are unchecked.", "properties": {"barrier for holes": {"bar": "missed, with an error in a change of 0.63 eV, where 0.5 was allowed and predicting no change gives 1.03", "least_change_taken_as_resolved": "0.65 eV"}}, "failed": {"barrier for electrons": "an error in a change of 1.63 eV, against a bar of 0.50 and 1.60 for predicting no change"}}, "known_limit": "Against 12 measured cases on GaN and SiC, ten of this method's conduction edges were within about 0.8 eV, as often high as low. MgO's was about 3 eV too low, and that of an oxide of Al and Ti 1.5 eV too high. So a change in the barrier for electrons between insulators was no better than predicting none.", "caveats": ["By our own rule, a cell is partly crystallised if its cations' strongest Bragg peak is over half a perfect crystal's. Glassy ones have 0.15 to 0.4 of it, and some lie between.", "The hybrid's gaps of these glasses can miss those of real films by about 2 eV either way. Silica's is 9.9 eV against a measured 8.9 (Afanas'ev and Stesmans, 2000), and MgO's barriers on GaN are 2.3 eV for holes and 0.1 for electrons, against a measured 1.2 and 2.8 (Supardan and colleagues, 2019)."], "quench_ps": 14.7, "partly_crystallised": false, "gap_ev": {"r2scan": 2.719, "hse06": 3.758, "dielectric_dependent_pbe0": 4.092, "dielectric_dependent_pbe0_with_vibrations": 3.986}, "cations": {"Ga": {"anions_around": 4.167, "median_bond_angstrom": 1.901}, "Ti": {"anions_around": 5.345, "median_bond_angstrom": 1.941}}, "largest_force_left_ev_angstrom": 0.038, "structure_from_learned_potential": {"lattice_angstrom": [[11.242, 0.0, 0.0], [0.0, 11.242, 0.0], [0.0, 0.0, 11.242]], "sites_fractional": [["Ti", 0.401, 0.4635, 0.6343], ["O", 0.9252, 0.2578, 0.1423], ["O", 0.9632, 0.1466, 0.384], ["Ti", 0.9575, 0.7524, 0.9299], ["Ga", 0.2168, 0.6575, 0.5074], ["Ti", 0.4135, 0.7419, 0.7129], ["O", 0.8518, 0.4854, 0.4611], ["Ti", 0.3291, 0.6837, 0.2166], ["Ti", 0.8052, 0.3023, 0.0527], ["O", 0.9542, 0.7203, 0.098], ["Ga", 0.2795, 0.9382, 0.5499], ["O", 0.0127, 0.5524, 0.2681], ["O", 0.5053, 0.059, 0.3216], ["Ga", 0.0531, 0.8721, 0.4157], ["Ti", 0.0794, 0.2475, 0.0809], ["Ga", 0.726, 0.1448, 0.7863], ["O", 0.2533, 0.2631, 0.0233], ["O", 0.9726, 0.9587, 0.558], ["Ti", 0.6455, 0.4111, 0.7287], ["O", 0.7397, 0.5399, 0.6593], ["O", 0.2214, 0.5809, 0.1233], ["O", 0.7372, 0.1139, 0.1881], ["N", 0.7578, 0.7437, 0.2428], ["Ti", 0.9876, 0.0224, 0.9127], ["O", 0.134, 0.151, 0.1985], ["O", 0.9836, 0.8735, 0.8012], ["Ga", 0.0888, 0.881, 0.671], ["O", 0.3181, 0.0086, 0.1249], ["O", 0.3454, 0.6255, 0.6021], ["N", 0.2134, 0.9927, 0.7015], ["O", 0.4108, 0.8484, 0.5894], ["O", 0.6749, 0.4968, 0.3116], ["N", 0.896, 0.9466, 0.0355], ["Ti", 0.2746, 0.9381, 0.8394], ["Ti", 0.4364, 0.1722, 0.7343], ["Ti", 0.601, 0.0498, 0.4966], ["O", 0.5632, 0.1121, 0.808], ["O", 0.593, 0.7647, 0.7346], ["N", 0.6448, 0.4724, 0.8852], ["O", 0.2609, 0.7847, 0.0874], ["Ti", 0.9761, 0.5763, 0.4271], ["O", 0.271, 0.3799, 0.6915], ["O", 0.462, 0.1037, 0.5885], ["N", 0.5054, 0.1331, 0.1056], ["Ti", 0.5555, 0.4588, 0.1883], ["Ti", 0.0245, 0.557, 0.1105], ["O", 0.7503, 0.1677, 0.9605], ["O", 0.6134, 0.9169, 0.1045], ["Ti", 0.357, 0.1415, 0.03], ["O", 0.4386, 0.6789, 0.9768], ["Ga", 0.7971, 0.5194, 0.9321], ["O", 0.6893, 0.1586, 0.4108], ["O", 0.9324, 0.7401, 0.424], ["Ga", 0.6076, 0.7597, 0.162], ["N", 0.763, 0.2942, 0.7191], ["O", 0.3017, 0.5128, 0.9185], ["Ti", 0.4738, 0.9772, 0.1894], ["N", 0.269, 0.7649, 0.8104], ["O", 0.8172, 0.7983, 0.6408], ["N", 0.696, 0.0194, 0.6426], ["O", 0.4593, 0.8029, 0.2247], ["N", 0.1042, 0.5341, 0.5202], ["O", 0.6639, 0.3322, 0.1414], ["Ti", 0.9234, 0.2706, 0.7767], ["N", 0.8586, 0.4956, 0.0898], ["O", 0.8465, 0.9353, 0.3283], ["O", 0.0933, 0.4124, 0.0555], ["O", 0.0817, 0.6491, 0.9369], ["O", 0.6159, 0.5997, 0.1098], ["Ti", 0.8553, 0.9617, 0.669], ["Ti", 0.7404, 0.6881, 0.7238], ["Ti", 0.1547, 0.3801, 0.5753], ["Ti", 0.2721, 0.426, 0.0754], ["N", 0.9, 0.0919, 0.7762], ["O", 0.7037, 0.9397, 0.8809], ["Ga", 0.7725, 0.5804, 0.2025], ["Ti", 0.5948, 0.9332, 0.7704], ["O", 0.0355, 0.1785, 0.9398], ["Ga", 0.7344, 0.0171, 0.0367], ["O", 0.1429, 0.9586, 0.9623], ["Ga", 0.3625, 0.4103, 0.3382], ["O", 0.0288, 0.327, 0.6727], ["O", 0.5002, 0.3267, 0.2952], ["O", 0.4284, 0.5504, 0.2633], ["Ga", 0.1745, 0.9187, 0.1262], ["Ti", 0.2593, 0.6711, 0.9508], ["O", 0.5635, 0.4443, 0.5594], ["Ti", 0.5905, 0.1967, 0.2345], ["O", 0.2603, 0.3693, 0.2253], ["N", 0.8328, 0.6699, 0.8668], ["O", 0.2519, 0.6967, 0.3471], ["O", 0.8823, 0.367, 0.9102], ["O", 0.4484, 0.4245, 0.06], ["O", 0.4707, 0.5651, 0.7581], ["O", 0.1636, 0.2683, 0.4565], ["Ti", 0.4813, 0.5356, 0.9255], ["O", 0.2054, 0.0174, 0.4244], ["O", 0.6441, 0.9065, 0.4396], ["O", 0.4406, 0.9076, 0.8177], ["Ti", 0.7636, 0.7982, 0.405], ["Ti", 0.9114, 0.8599, 0.1848], ["Ga", 0.8225, 0.098, 0.3295], ["N", 0.1556, 0.8093, 0.5368], ["O", 0.676, 0.675, 0.4751], ["O", 0.4884, 0.3247, 0.7347], ["Ti", 0.1199, 0.1456, 0.3648], ["O", 0.327, 0.4306, 0.4884], ["N", 0.0618, 0.8953, 0.2458], ["O", 0.3453, 0.1085, 0.8719], ["Ti", 0.6897, 0.5184, 0.4803]]}, "structure_after_r2scan": {"lattice_angstrom": [[11.238, 0.143, 0.168], [0.143, 11.374, 0.356], [0.168, 0.356, 10.944]], "sites_fractional": [["Ti", 0.4005, 0.4633, 0.6389], ["O", 0.9277, 0.2439, 0.1322], ["O", 0.9811, 0.1497, 0.3528], ["Ti", 0.9498, 0.7486, 0.9278], ["Ga", 0.2152, 0.6647, 0.5124], ["Ti", 0.4152, 0.7483, 0.7072], ["O", 0.8554, 0.4833, 0.4638], ["Ti", 0.3311, 0.6804, 0.217], ["Ti", 0.7919, 0.277, 0.0524], ["O", 0.9509, 0.7234, 0.0995], ["Ga", 0.267, 0.9537, 0.5424], ["O", 0.0258, 0.5516, 0.2748], ["O", 0.5082, 0.0568, 0.3375], ["Ga", 0.0394, 0.8706, 0.4213], ["Ti", 0.0732, 0.2559, 0.0506], ["Ga", 0.7254, 0.1399, 0.7667], ["O", 0.2511, 0.2826, 0.9901], ["O", 0.9506, 0.9713, 0.5247], ["Ti", 0.6424, 0.4093, 0.7385], ["O", 0.7382, 0.5369, 0.6642], ["O", 0.2308, 0.5729, 0.1231], ["O", 0.7371, 0.126, 0.175], ["N", 0.7566, 0.7463, 0.2479], ["Ti", 0.991, 0.0207, 0.8995], ["O", 0.1563, 0.1554, 0.1601], ["O", 0.9865, 0.8681, 0.7942], ["Ga", 0.1318, 0.8383, 0.7071], ["O", 0.3147, 0.9926, 0.1392], ["O", 0.3432, 0.6283, 0.6096], ["N", 0.2112, 0.9977, 0.7027], ["O", 0.3989, 0.8536, 0.5822], ["O", 0.6746, 0.4967, 0.3155], ["N", 0.8964, 0.9506, 0.0319], ["Ti", 0.2785, 0.9521, 0.8439], ["Ti", 0.4402, 0.1719, 0.7523], ["Ti", 0.6031, 0.053, 0.5014], ["O", 0.5664, 0.1021, 0.8219], ["O", 0.5929, 0.7668, 0.7311], ["N", 0.6487, 0.4656, 0.8979], ["O", 0.2588, 0.7779, 0.0851], ["Ti", 0.9774, 0.578, 0.4314], ["O", 0.2712, 0.3784, 0.6987], ["O", 0.4727, 0.1145, 0.6008], ["N", 0.4788, 0.1431, 0.122], ["Ti", 0.5597, 0.4644, 0.1932], ["Ti", 0.0213, 0.5564, 0.1122], ["O", 0.7483, 0.1608, 0.948], ["O", 0.6079, 0.9293, 0.1158], ["Ti", 0.3259, 0.1467, 0.0576], ["O", 0.4337, 0.6835, 0.9549], ["Ga", 0.802, 0.5114, 0.9368], ["O", 0.6966, 0.1555, 0.4046], ["O", 0.9317, 0.7389, 0.4221], ["Ga", 0.6075, 0.7669, 0.172], ["N", 0.7619, 0.2953, 0.717], ["O", 0.3061, 0.5159, 0.912], ["Ti", 0.4683, 0.9811, 0.2036], ["N", 0.257, 0.7701, 0.8031], ["O", 0.8167, 0.7969, 0.6242], ["N", 0.7, 0.017, 0.6474], ["O", 0.4545, 0.7998, 0.2294], ["N", 0.1038, 0.5425, 0.5339], ["O", 0.6604, 0.3325, 0.1439], ["Ti", 0.9227, 0.2642, 0.7766], ["N", 0.8635, 0.5025, 0.0973], ["O", 0.8305, 0.9398, 0.3167], ["O", 0.0935, 0.4162, 0.0592], ["O", 0.0789, 0.6489, 0.937], ["O", 0.6123, 0.6106, 0.1136], ["Ti", 0.8674, 0.9549, 0.6599], ["Ti", 0.739, 0.6854, 0.7168], ["Ti", 0.1588, 0.3851, 0.5773], ["Ti", 0.2763, 0.4215, 0.0692], ["N", 0.9011, 0.0869, 0.7627], ["O", 0.7047, 0.9182, 0.8913], ["Ga", 0.7724, 0.5886, 0.2044], ["Ti", 0.5985, 0.9288, 0.7791], ["O", 0.0341, 0.1782, 0.9137], ["Ga", 0.7329, 0.0124, 0.0329], ["O", 0.1422, 0.9563, 0.9629], ["Ga", 0.3573, 0.398, 0.3399], ["O", 0.0288, 0.328, 0.6731], ["O", 0.5053, 0.3247, 0.309], ["O", 0.4244, 0.5421, 0.2684], ["Ga", 0.1733, 0.91, 0.1301], ["Ti", 0.2599, 0.6681, 0.9522], ["O", 0.5642, 0.4403, 0.5629], ["Ti", 0.5838, 0.1965, 0.2427], ["O", 0.2731, 0.3379, 0.2234], ["N", 0.8312, 0.6652, 0.8615], ["O", 0.2454, 0.698, 0.3456], ["O", 0.8817, 0.3583, 0.9149], ["O", 0.4506, 0.4324, 0.0661], ["O", 0.4849, 0.5569, 0.752], ["O", 0.1594, 0.2853, 0.4486], ["Ti", 0.4867, 0.5373, 0.923], ["O", 0.2248, 0.0472, 0.4078], ["O", 0.6405, 0.9034, 0.4576], ["O", 0.4378, 0.9052, 0.8128], ["Ti", 0.7586, 0.8006, 0.4201], ["Ti", 0.9086, 0.8592, 0.1867], ["Ga", 0.8344, 0.1023, 0.3162], ["N", 0.1536, 0.8198, 0.539], ["O", 0.6719, 0.6721, 0.4794], ["O", 0.4888, 0.3225, 0.7518], ["Ti", 0.1368, 0.1709, 0.3433], ["O", 0.3255, 0.4388, 0.4901], ["N", 0.056, 0.8945, 0.2492], ["O", 0.3422, 0.1031, 0.8923], ["Ti", 0.6929, 0.5155, 0.4852]]}, "run_times": ["r²SCAN and HSE06 on the channel's crystal in our DFT code (8 atoms): 8 s on 16 vCPUs (Intel Xeon).", "melt, quench and vibrations of the glass with PET-MAD, 6 runs (110 atoms): 1,100 to 2,588 s each on 4 vCPUs (AMD EPYC, Intel Xeon).", "r²SCAN relaxation of the glass in our DFT code, 6 runs (110 atoms): 147 to 599 s each on 16 vCPUs (Intel Xeon).", "levels of the glass in our DFT code, once with HSE06 and twice with dielectric-dependent PBE0, 6 runs (110 atoms): 507 to 855 s each on 16 vCPUs (Intel Xeon).", "melt and quench of the insulator on the channel with PET-MAD, 10 runs (286 atoms): 1,445 to 2,382 s each on 16 vCPUs (AMD EPYC).", "r²SCAN relaxation of the stack in our DFT code, 10 runs (382 atoms): 236 to 511 s each on 16 vCPUs (Intel Xeon)."]}